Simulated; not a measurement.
{"formula": "SrZr2F10", "space_group": "C2/c", "property": "band gap under pressure", "method": {"name": "r²SCAN, from cells of slightly less and more volume with the shape and atoms relaxed, at 0 K", "program": "dft", "known_error": "In our tests of r²SCAN on nine mostly stiff crystals without moments, the gap's dE/d ln V was on average 1.0 eV from the measured one and its dE/dP 7 meV per GPa, though a soft crystal's error per GPa can be many times that."}, "notes": ["The remaining notes are on the crystal's structure and ground state.", "The gap of a halide in r²SCAN is typically 25 to 35% too narrow, by our tests."], "structure": {"cell": {"a": 5.801, "b": 15.696, "c": 8.803, "beta": 106.2}, "sites": [["Sr", "4e", 0, 0.0732, 0.25], ["Zr", "8f", 0.1866, 0.3487, 0.0855], ["F", "4e", 0, 0.3127, 0.25], ["F", "4e", 0, 0.8031, 0.25], ["F", "8f", 0.1325, 0.3634, 0.5693], ["F", "8f", 0.134, 0.2116, 0.0699], ["F", "8f", 0.1906, 0.0595, 0.0293], ["F", "8f", 0.2441, 0.4454, 0.2367]], "relaxed_in": "r²SCAN", "starting_structure": "a guess, made by putting other elements into another crystal's structure, and relaxing or resizing it with learned potentials"}, "values": {"gap_slope_with_pressure_meV_per_GPa": 62.1, "gap_slope_with_log_volume_eV": -2.58, "least_direct_gap_slope_with_log_volume_eV": -2.62, "hydrostatic_bulk_modulus_GPa": 41.6}, "ground_state": {"method": "r²SCAN", "program": "dft", "energy_above_hull_meV_per_atom": 26, "band_gap_eV": 6.7, "magnetic_order": "none"}, "notes_on_the_results": {"notes": ["With 2% less and more volume (steps of 0.02 in ln V), and the shape and atoms relaxed, the pressure changes by +0.86 and −0.81 GPa, which is a bulk modulus of 41.6 GPa. Each 1% of volume changes a by 0.25%, b by 0.44% and c by 0.29%, and the angles too.", "The r²SCAN gap changes by +54 meV when squeezed and by −49 meV when stretched, so dE/d ln V is −2.58 eV and dE/dP is 62.1 meV per GPa.", "The least direct gap changes by +55 meV when squeezed and by −49 meV when stretched, so its dE/d ln V is −2.62 eV and its dE/dP is 62.9 meV per GPa."]}, "run_times": {"this_property": ["r²SCAN relaxation in a fixed cell, 9 runs (26 atoms, 120 k-points): from 22 s (3 steps) to 39 s (5 steps) on 16 vCPUs (AMD EPYC), summing to 4.8 min.", "r²SCAN single point with band energies, 3 runs (26 atoms, 24 k-points, bands at 32 k-points): 10 to 12 s each on 16 vCPUs (AMD EPYC), summing to 34 s.", "Together these used 87 vCPU-minutes."]}}